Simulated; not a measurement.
{"material": "amorphous SiO₂/largely crystalline HfO₂ with an oxide layer of Nb, at 3.6×10¹⁴ cations/cm²", "family": "thinner and thicker dipole layers between amorphous silica and largely crystalline hafnia", "design": {"dopant": "Nb", "codopant": null, "share": 50, "cations": 4}, "added_cations_1e14_per_cm2": {"Nb": 3.63}, "method": "Learned potentials made this structure. NEP89 quenched the two films, and PET-MAD relaxed them, and then, with every mass set to 25 u, melted the middle of the stack at 5000 K, held it at 3200 K for 4.5 ps, cooled it to 1400 K in 9 ps and then to 100 K, and relaxed it. r²SCAN at 500 eV (PAW, Γ point, dipole correction) then relaxed it for up to 12 steps, towards 0.12 eV/Å. Atoms tagged 0 stayed where the potentials put them, and those tagged 2 moved as one body. The undoped stacks' and crystalline oxides' values were calculated beforehand in the DFT code, with the same PAW files. A threshold shift is the vacuum step of a blank, which is the same stack with a layer of HfO₂, less this stack's. The blank's layer has as many cations as this one. What HSE06 adds to the blank is taken from a blank with eight. No cell was tested for whether bonds still join the silica to the hafnia.", "check_against_measurements": "At this dose the method failed its check. With La, Al and Y, mean shifts from the blank were 0.165 V off, where predicting no shift gives 0.166, though the three came out in the measured order. From the stack with no layer, which wasn't the check's zero, they were 0.05 V off. The measured values were interpolated or scaled from other doses, and the other elements and quantities are unchecked at this one. No measured shift was compared for Nb.", "limits": "There is no silicon channel, gate metal or fixed charge, and the layer was put at the interface by hand. The potentials have no explicit long-range electrostatics. PET-MAD's energies favour large dipoles more than r²SCAN's do, so it probably exaggerates differences between layers. The slab's free faces can set its gap. The melt's height is fixed by an assumed volume for each oxide, which the added thickness mostly repeats.", "note": "This is one small glass. Its step scatters from glass to glass by 0.6 to 1.2 V, depending on the layer, so only the mean of many is a prediction. A state's shares are as the DFT code divides it among the atoms, and another division would give other shares.", "zero_of_the_shifts": "The blank only adds HfO₂ to HfO₂, which should shift nothing, yet its vacuum step lies 0.21 ± 0.05 V from that of the stack with no layer, for an unknown cause. So the zero of these shifts is unsure by about that much, and those from the blank were mostly more negative than the measured ones.", "threshold_shift_of_all_cells_V": {"mean": -0.245, "standard_error": 0.067, "cells": 128, "mean_from_the_stack_with_no_layer": -0.032}, "r2SCAN": {"vacuum_step_hafnia_less_silica_eV": -1.621, "slab_gap_eV": 3.738, "highest_filled_state_shares": {"Si": 0.0, "O": 0.93, "Hf": 0.06, "Nb": 0.01}, "lowest_empty_state_shares": {"Si": 0.01, "O": 0.33, "Hf": 0.05, "Nb": 0.61}, "threshold_shift_V": -0.186, "largest_force_left_eV_per_angstrom": 0.109, "dopants": {"Nb": {"effective_coordination_number": 4.36, "oxygen_bond_angstrom": 1.893, "share_of_its_oxygens_on_Si": 0.25, "share_of_its_oxygens_on_Hf": 0.62}}, "Si_O_Si_bridges": 44, "oxygens_on_one_Si": 8, "O_O_bonds": 0}, "structure_from_the_learned_potentials": {"cell_angstrom": [10.5, 10.5, 28.0], "elements": "Si O O Si O O Si O O O O O O O O O O O Si Si O Si O O O O Si Si O O Si O O Si Si O Si O Si Si O O O O Si Si O O O O O O O Si Si O O O Si Si Si O O Si O O O Si O O O Si O Hf Hf O Hf O O O Hf O O Hf O O O O O O Hf Hf Hf O O O O Hf O Hf Hf O O Hf Hf O O Hf O Hf Hf O Hf O Hf O Hf O O O O O Hf O O Hf O O O Hf O O O O O O O O O O O Hf O Hf O O O Nb O O O Nb O O O O Nb Nb", "tags": "11011001011100100110111101100100010001010000011110010010001101101000101011122212211221222112121122221112122112222112111122112212112121122122111211111111111111", "positions_angstrom": [[5.023, 9.354, 10.882], [3.608, 6.584, 9.779], [6.627, 9.704, 5.337], [9.318, 3.828, 17.898], [3.48, 0.776, 15.101], [6.718, 4.893, 7.531], [4.509, 2.993, 8.244], [5.896, 2.89, 9.052], [7.6, 8.615, 7.629], [10.257, 3.9, 19.249], [5.804, 6.01, 11.41], [6.836, 7.264, 14.369], [5.556, 5.339, 5.194], [1.045, 4.351, 5.854], [5.361, 0.084, 11.826], [8.348, 3.036, 8.194], [1.243, 9.675, 5.468], [7.46, 4.485, 10.212], [1.83, 4.737, 11.947], [0.204, 8.68, 6.244], [2.447, 2.299, 17.055], [10.467, 2.44, 12.275], [2.764, 0.375, 12.299], [0.138, 7.402, 10.008], [4.457, 6.346, 7.313], [0.273, 0.896, 12.576], [4.243, 6.504, 11.279], [7.862, 9.688, 6.414], [9.864, 2.401, 6.157], [10.075, 4.972, 9.722], [4.021, 10.445, 8.354], [7.293, 3.114, 5.746], [2.915, 6.08, 5.221], [0.53, 3.662, 9.667], [3.371, 5.82, 8.376], [4.822, 3.277, 6.664], [7.117, 3.914, 8.775], [10.35, 2.56, 10.649], [1.555, 5.878, 6.11], [7.295, 5.979, 10.77], [3.652, 4.265, 8.794], [3.831, 10.454, 5.233], [1.917, 5.953, 7.691], [3.85, 1.557, 8.443], [6.113, 4.17, 6.192], [1.276, 10.211, 12.132], [7.499, 6.942, 9.493], [4.381, 8.075, 11.682], [9.874, 9.206, 17.303], [1.891, 1.73, 6.086], [5.171, 9.845, 7.372], [1.88, 4.136, 10.447], [8.015, 0.734, 6.902], [0.844, 2.901, 6.591], [10.104, 6.154, 10.855], [9.223, 9.119, 5.736], [2.683, 10.059, 7.518], [0.941, 3.118, 8.204], [0.018, 8.916, 9.493], [7.608, 8.529, 9.225], [2.395, 0.167, 6.031], [3.282, 5.5, 12.189], [1.13, 9.052, 13.31], [8.362, 2.306, 6.723], [0.932, 9.768, 10.574], [4.749, 7.971, 5.314], [0.517, 7.113, 5.853], [4.431, 6.442, 5.699], [8.95, 9.304, 9.726], [0.293, 8.938, 7.851], [8.998, 2.696, 12.962], [5.069, 9.499, 5.773], [2.232, 7.519, 18.853], [8.495, 0.164, 16.36], [0.927, 9.2, 18.642], [3.693, 9.161, 20.987], [4.811, 7.412, 21.276], [6.176, 0.41, 22.748], [1.998, 8.787, 16.523], [3.692, 5.666, 20.987], [4.808, 0.411, 21.273], [9.866, 5.293, 17.334], [2.449, 5.708, 17.062], [7.474, 9.155, 22.376], [3.693, 2.164, 20.985], [10.24, 7.31, 19.007], [8.944, 5.658, 20.988], [6.22, 2.156, 20.79], [8.618, 0.405, 22.798], [9.976, 7.509, 15.42], [5.816, 5.618, 15.42], [2.226, 9.16, 22.38], [1.167, 5.671, 18.651], [3.369, 3.913, 22.8], [2.282, 0.239, 18.452], [5.159, 3.886, 19.112], [8.618, 3.904, 22.797], [4.808, 3.914, 21.273], [8.623, 7.407, 22.804], [7.471, 2.155, 22.374], [3.713, 0.646, 17.069], [7.498, 0.501, 18.168], [3.918, 9.763, 9.778], [2.223, 2.162, 22.375], [3.635, 7.399, 17.363], [0.927, 3.912, 22.749], [8.945, 9.155, 20.987], [8.93, 7.27, 17.322], [5.049, 2.155, 17.192], [10.062, 7.407, 21.279], [10.058, 3.907, 21.274], [0.974, 9.15, 20.796], [7.473, 5.656, 22.376], [4.927, 5.701, 17.422], [6.318, 9.169, 18.622], [3.375, 7.414, 22.806], [1.098, 2.095, 18.615], [7.331, 5.957, 16.805], [7.88, 2.086, 15.722], [5.115, 0.408, 19.151], [6.222, 9.153, 20.792], [6.181, 7.407, 22.75], [6.336, 2.105, 18.7], [2.225, 3.932, 18.903], [6.177, 3.91, 22.748], [2.223, 5.662, 22.379], [9.978, 2.461, 17.319], [0.97, 2.155, 20.792], [4.812, 9.419, 14.006], [3.701, 3.931, 17.316], [6.221, 5.657, 20.791], [7.026, 4.392, 14.255], [0.971, 5.656, 20.794], [7.576, 7.411, 18.927], [7.28, 10.214, 14.831], [3.369, 0.413, 22.798], [8.942, 2.154, 20.984], [4.87, 9.319, 17.059], [0.932, 7.406, 22.755], [0.927, 0.412, 22.749], [10.41, 0.437, 19.226], [6.448, 5.698, 18.683], [5.018, 7.525, 19.05], [10.059, 0.406, 21.274], [5.688, 1.981, 13.579], [10.183, 0.033, 15.21], [8.653, 6.28, 11.622], [6.115, 8.699, 15.158], [1.188, 3.46, 12.804], [7.732, 3.779, 18.351], [6.364, 9.106, 10.033], [7.406, 2.65, 14.052], [0.681, 5.878, 12.034], [4.619, 7.279, 15.528], [7.409, 8.759, 16.821], [4.423, 4.226, 15.476], [4.316, 0.605, 13.405], [0.587, 8.931, 15.183]]}, "structure_after_r2SCAN": {"cell_angstrom": [10.5, 10.5, 28.0], "elements": "Si O O Si O O Si O O O O O O O O O O O Si Si O Si O O O O Si Si O O Si O O Si Si O Si O Si Si O O O O Si Si O O O O O O O Si Si O O O Si Si Si O O Si O O O Si O O O Si O Hf Hf O Hf O O O Hf O O Hf O O O O O O Hf Hf Hf O O O O Hf O Hf Hf O O Hf Hf O O Hf O Hf Hf O Hf O Hf O Hf O O O O O Hf O O Hf O O O Hf O O O O O O O O O O O Hf O Hf O O O Nb O O O Nb O O O O Nb Nb", "tags": "11011001011100100110111101100100010001010000011110010010001101101000101011122212211221222112121122221112122112222112111122112212112121122122111211111111111111", "positions_angstrom": [[5.035, 9.382, 10.867], [3.625, 6.615, 9.764], [6.627, 9.704, 5.337], [9.476, 4.166, 17.73], [3.557, 1.027, 14.938], [6.718, 4.893, 7.531], [4.509, 2.993, 8.244], [5.893, 2.899, 9.058], [7.6, 8.615, 7.629], [10.418, 4.226, 19.079], [5.831, 6.077, 11.382], [6.947, 7.59, 14.198], [5.556, 5.339, 5.194], [1.045, 4.351, 5.854], [5.346, 0.202, 11.708], [8.348, 3.036, 8.194], [1.243, 9.675, 5.468], [7.463, 4.51, 10.203], [1.867, 4.794, 11.924], [0.204, 8.68, 6.244], [2.603, 2.617, 16.891], [10.502, 2.537, 12.242], [2.784, 0.616, 12.154], [0.165, 7.49, 10.064], [4.457, 6.346, 7.313], [0.264, 0.979, 12.478], [4.266, 6.557, 11.259], [7.862, 9.688, 6.414], [9.864, 2.401, 6.157], [10.098, 5.066, 9.675], [4.021, 10.445, 8.354], [7.293, 3.114, 5.746], [2.915, 6.08, 5.221], [0.539, 3.743, 9.636], [3.371, 5.82, 8.376], [4.822, 3.277, 6.664], [7.117, 3.914, 8.775], [10.343, 2.673, 10.629], [1.555, 5.878, 6.11], [7.328, 6.01, 10.756], [3.652, 4.265, 8.794], [3.831, 10.454, 5.233], [1.917, 5.953, 7.691], [3.85, 1.557, 8.443], [6.113, 4.17, 6.192], [1.334, 10.369, 12.016], [7.56, 6.962, 9.479], [4.393, 8.123, 11.701], [10.028, 9.521, 17.157], [1.891, 1.73, 6.086], [5.171, 9.845, 7.372], [1.887, 4.222, 10.412], [8.015, 0.734, 6.902], [0.844, 2.901, 6.591], [10.125, 6.212, 10.851], [9.223, 9.119, 5.736], [2.683, 10.059, 7.518], [0.941, 3.118, 8.204], [0.027, 8.974, 9.482], [7.63, 8.551, 9.225], [2.395, 0.167, 6.031], [3.316, 5.55, 12.166], [1.265, 9.228, 13.21], [8.362, 2.306, 6.723], [0.967, 9.88, 10.486], [4.749, 7.971, 5.314], [0.517, 7.113, 5.853], [4.431, 6.442, 5.699], [8.958, 9.353, 9.713], [0.293, 8.938, 7.851], [9.071, 2.851, 12.96], [5.069, 9.499, 5.773], [2.396, 7.84, 18.712], [8.638, 0.487, 16.203], [1.092, 9.528, 18.479], [3.86, 9.503, 20.818], [4.978, 7.754, 21.107], [6.343, 0.752, 22.58], [2.136, 9.084, 16.39], [3.859, 6.008, 20.819], [4.976, 0.753, 21.104], [10.014, 5.638, 17.189], [2.591, 6.047, 16.895], [7.641, 9.497, 22.208], [3.86, 2.505, 20.817], [10.402, 7.647, 18.853], [9.111, 6.0, 20.819], [6.387, 2.497, 20.621], [8.785, 0.747, 22.63], [10.073, 7.82, 15.279], [5.964, 5.949, 15.259], [2.393, 9.502, 22.212], [1.326, 6.011, 18.489], [3.536, 4.255, 22.631], [2.446, 0.562, 18.292], [5.325, 4.212, 18.945], [8.785, 4.246, 22.629], [4.975, 4.256, 21.105], [8.79, 7.749, 22.636], [7.638, 2.497, 22.206], [3.861, 0.969, 16.907], [7.654, 0.811, 18.023], [3.921, 9.733, 9.758], [2.39, 2.504, 22.207], [3.78, 7.721, 17.199], [1.094, 4.254, 22.581], [9.112, 9.497, 20.818], [9.078, 7.599, 17.172], [5.2, 2.482, 17.018], [10.229, 7.749, 21.11], [10.225, 4.249, 21.106], [1.141, 9.492, 20.628], [7.64, 5.998, 22.208], [5.07, 6.018, 17.265], [6.48, 9.507, 18.458], [3.542, 7.756, 22.638], [1.251, 2.425, 18.443], [7.475, 6.29, 16.651], [7.917, 2.401, 15.679], [5.27, 0.75, 18.981], [6.389, 9.495, 20.624], [6.348, 7.749, 22.581], [6.495, 2.436, 18.52], [2.383, 4.271, 18.728], [6.344, 4.252, 22.579], [2.39, 6.004, 22.211], [10.145, 2.811, 17.138], [1.137, 2.497, 20.623], [4.94, 9.751, 13.905], [3.847, 4.256, 17.146], [6.388, 5.999, 20.623], [7.137, 4.661, 14.105], [1.138, 5.998, 20.625], [7.727, 7.753, 18.777], [7.428, 10.561, 14.668], [3.536, 0.755, 22.63], [9.11, 2.496, 20.815], [5.042, 9.66, 16.881], [1.099, 7.748, 22.586], [1.094, 0.754, 22.58], [10.573, 0.778, 19.047], [6.591, 6.036, 18.518], [5.177, 7.861, 18.873], [10.226, 0.748, 21.106], [5.76, 2.235, 13.403], [10.339, 0.34, 15.071], [8.676, 6.3, 11.62], [6.252, 9.037, 15.009], [1.258, 3.503, 12.769], [7.896, 4.112, 18.196], [6.388, 9.102, 10.055], [7.456, 2.901, 13.978], [0.703, 5.912, 12.021], [4.759, 7.596, 15.379], [7.566, 9.087, 16.653], [4.556, 4.574, 15.308], [4.362, 0.905, 13.229], [0.713, 9.221, 15.063]]}, "run_times": ["melt and quench of 2 cells with the learned potential PET-MAD, 64 runs (158 atoms): 1,985 to 5,702 s each on 4 vCPUs (AMD EPYC, Intel Xeon).", "r²SCAN relaxation, 128 runs (158 atoms): 85 to 743 s each on 16 vCPUs (AMD EPYC, Intel Xeon).", "HSE06 single point, 4 runs (158 atoms): 402 to 542 s each on 16 vCPUs (AMD EPYC)."]}